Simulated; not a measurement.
{"formula": "GaAl2As3", "space_group": "Cc", "property": "infrared spectrum", "method": {"name": "r²SCAN, from the harmonic vibrations at Γ and the Born charges", "program": "dft", "known_error": "In our tests of r²SCAN on 200 measured infrared and Raman lines of 41 crystals, half of the frequencies were within 1.6% and nine in ten within 7%, soft ones worst, but no intensity was compared with a measurement."}, "notes": ["By symmetry, the optical modes are 16A′ + 17A″, seen in both Raman and infrared spectra.", "The lines are at their harmonic, transverse frequencies. Stability away from Γ wasn't calculated. Only some are described one by one, mostly the strongest. Intensities are areas, averaged over directions and for a mole of the formula as it's written. A relative one has the largest as 100. Brackets give the direction of the field that is absorbed. Only the main shares of the kinetic energy are given. A line with no motion named may still stretch bonds.", "The remaining notes are on the crystal's structure and ground state.", "The gap in r²SCAN is typically 20 to 30% too narrow, by our tests."], "caution": "Some of these results are doubtful; see the notes after them.", "structure": {"cell": {"a": 6.948, "b": 12.042, "c": 6.947, "beta": 109.41}, "sites": [["Ga", "4a", 0, 0.0831, 0], ["Al", "4a", 0.0002, 0.2499, 0.4999], ["Al", "4a", 0.4993, 0.0833, 0.4998], ["As", "4a", 0.3745, 0.4166, 0.1248], ["As", "4a", 0.3749, 0.25, 0.6251], ["As", "4a", 0.3752, 0.0834, 0.125]], "relaxed_in": "r²SCAN", "starting_structure": "a calculated one from the Alexandria database"}, "values": {"infrared_active_lines": 33, "strongest_line_cm-1": 357, "its_intensity_km_per_mol": 496, "total_intensity_km_per_mol": 1749, "highest_polar_longitudinal_frequency_cm-1": 386, "lines": [{"frequency_cm-1": 71, "symmetry": "A″ (∥ b)", "relative_intensity": 0, "raman_active": true, "kinetic_energy": "As 60%, Ga 29%"}, {"frequency_cm-1": 237, "symmetry": "A′ (⊥ b)", "relative_intensity": 8, "raman_active": true, "kinetic_energy": "Ga 56%, As 39%", "motion": "stretches Ga–As"}, {"frequency_cm-1": 246, "symmetry": "A″ (∥ b)", "relative_intensity": 11, "raman_active": true, "kinetic_energy": "As 50%, Ga 48%", "motion": "stretches Ga–As"}, {"frequency_cm-1": 252, "symmetry": "A′ (⊥ b)", "relative_intensity": 16, "raman_active": true, "kinetic_energy": "As 56%, Ga 44%", "motion": "stretches Ga–As"}, {"frequency_cm-1": 346, "symmetry": "A′ (⊥ b)", "relative_intensity": 14, "raman_active": true, "kinetic_energy": "Al 80%, As 20%", "motion": "stretches Al–As"}, {"frequency_cm-1": 353, "symmetry": "A′ (⊥ b)", "relative_intensity": 19, "raman_active": true, "kinetic_energy": "Al 75%, As 25%", "motion": "stretches Al–As"}, {"frequency_cm-1": 357, "symmetry": "A′ (⊥ b)", "relative_intensity": 100, "raman_active": true, "kinetic_energy": "Al 76%, As 24%", "motion": "stretches Al–As"}, {"frequency_cm-1": 358, "symmetry": "A″ (∥ b)", "relative_intensity": 91, "raman_active": true, "kinetic_energy": "Al 76%, As 24%", "motion": "stretches Al–As"}, {"frequency_cm-1": 361, "symmetry": "A′ (⊥ b)", "relative_intensity": 64, "raman_active": true, "kinetic_energy": "Al 80%, As 20%", "motion": "stretches Al–As"}, {"frequency_cm-1": 364, "symmetry": "A″ (∥ b)", "relative_intensity": 0, "raman_active": true, "kinetic_energy": "Al 92%", "motion": "stretches Al–As"}], "all_absorbing_lines_cm-1": [71, 72, 93, 97, 105, 113, 129, 132, 139, 141, 193, 196, 198, 198, 214, 237, 238, 240, 244, 246, 252, 335, 338, 338, 341, 342, 346, 352, 353, 357, 358, 361, 364], "their_relative_intensities": [0, 0, 0, 0, 0, 0, 1, 0, 0, 0, 0, 0, 0, 0, 0, 8, 3, 8, 0, 11, 16, 1, 5, 1, 2, 0, 14, 5, 19, 100, 91, 64, 0]}, "ground_state": {"method": "r²SCAN", "program": "dft", "energy_above_hull_meV_per_atom": 3, "magnetic_order": "none"}, "notes_on_the_results": {"notes": ["The second strongest line, at 358 cm⁻¹, is 91% as strong as the strongest, so a small error could make them change places.", "The Born charges, as means over directions and each element's atoms, are 2.24 for Ga, 2.13 for Al and −2.17 for As."]}, "run_times": {"this_property": ["r²SCAN DFPT Γ-point phonons, permittivity and Born charges with their ground state (12 atoms, 4×4×4 k-mesh, 8×8×8 k-mesh for the field's response in a reduced basis): 9.1 min on 16 vCPUs (AMD EPYC)."]}}